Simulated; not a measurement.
{"formula": "Li4NiSeO6", "space_group": "C2", "property": "effective masses", "method": {"name": "r²SCAN+U without spin–orbit coupling or phonons, as the bare bands' conductivity masses, averaged over each edge's carriers at 300 K", "program": "The DFT code and BoltzTraP2 26.3.1"}, "notes": ["A carrier's mass is the harmonic mean over directions.", "The distance to the next band is the least at one k-point, among the states within 0.1 eV of the edge.", "A density-of-states mass is that of one band with both spins which would hold as many carriers.", "The moments are held in their order, which a real crystal may have lost at 300 K. Another order, even of nearly the same energy, can halve or double a heavy mass.", "These masses can depend strongly on the U, and with the same U two codes differed by a quarter in one of our tests. Real carriers in such a crystal may hop as small polarons, which are left out.", "Coordinates of k are in the reciprocal axes of the conventional cell.", "The remaining notes are on the crystal's structure and ground state.", "In our tests on oxides of divalent Mn or Ni, the gap in r²SCAN with a U was mostly too narrow, by up to 1.8 eV.", "r²SCAN+U can choose the wrong magnetic order, or give one to a crystal that really has none."], "caution": "Some of these results are doubtful; see the notes after them.", "values": {"electron_mass_mₑ": 0.83, "electron_masses_by_direction_mₑ": {"at 4° from [101]": 0.62, "along b": 0.86, "at 4° from [10−1]": 1.2}, "electron_density_of_states_mass_mₑ": 0.54, "effective_density_of_conduction_states_at_300_K_per_cm3": 9.8e+18, "conduction_bottom_at": "Γ", "distance_to_the_next_conduction_band_of_its_spin_eV": 1.57, "distance_to_the_conduction_bottom_of_the_other_spin_eV": 0.08, "hole_mass_mₑ": 4.1, "hole_masses_by_direction_mₑ": {"along b": 3.0, "at 9° from [101]": 3.2, "at 9° from [10−1]": 13}, "hole_density_of_states_mass_mₑ": 5.9, "effective_density_of_valence_states_at_300_K_per_cm3": 3.6e+20, "valence_top_at": "near k = (0.44, 0, −0.56)", "distance_to_the_next_valence_band_of_its_spin_eV": 0.04, "distance_to_the_valence_top_of_the_other_spin_eV": 0.51}, "structure": {"cell": {"a": 5.028, "b": 8.695, "c": 5.001, "beta": 110.12}, "sites": [["Li", "2a", 0, 0, 0], ["Li", "2a", 0, 0.3336, 0], ["Li", "2a", 0, 0.6549, 0], ["Li", "2b", 0, 0.1638, 0.5], ["Ni", "2b", 0, 0.8296, 0.5], ["Se", "2b", 0, 0.4963, 0.5], ["O", "4c", 0.2189, 0.6457, 0.7275], ["O", "4c", 0.2216, 0.4948, 0.2829], ["O", "4c", 0.2263, 0.3503, 0.727]], "relaxed_in": "r²SCAN+U (U = 2.4 eV on Ni)", "starting_structure": "a calculated one from the Open Quantum Materials Database"}, "ground_state": {"method": "r²SCAN+U", "program": "dft", "energy_above_hull_meV_per_atom": 0, "magnetic_order": "ferromagnetic", "kind_of_order_is_decided_in_this_method": false}, "notes_on_the_results": {"notes": ["The remaining notes are on the crystal's structure and ground state.", "The magnetic order is undecided, since the lowest states are too close to rank with confidence."], "on_the_method": {"known_error": "We have no test on magnets or on bands as narrow as its holes', whose masses depend strongly on the functional and the U, and whose real carriers often hop as small polarons."}}, "run_times": {"this_property": ["r²SCAN+U single point with band energies, 6 runs (12 atoms, 8×8×8 k-mesh, spin-polarised): from 9 s (bands at 1 k-point) to 67 s (bands at 191 k-points) on 16 vCPUs, summing to 3.2 min.", "BoltzTraP2, band interpolation and Boltzmann transport (12 atoms, 4 bands, 589 irreducible k-points): 11 s on 4 vCPUs (AMD EPYC).", "Together these used 53 vCPU-minutes."]}}